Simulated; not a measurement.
{"material": "amorphous SiO₂/largely crystalline HfO₂ with an oxide layer of 50% V and 50% Y, at 3.6×10¹⁴ cations/cm²", "family": "thinner and thicker dipole layers between amorphous silica and largely crystalline hafnia", "design": {"dopant": "V", "codopant": "Y", "share": 50, "cations": 4}, "added_cations_1e14_per_cm2": {"V": 1.81, "Y": 1.81}, "method": "Learned potentials made this structure. NEP89 quenched the two films, and PET-MAD relaxed them, and then, with every mass set to 25 u, melted the middle of the stack at 5000 K, held it at 3200 K for 4.5 ps, cooled it to 1400 K in 9 ps and then to 100 K, and relaxed it. r²SCAN at 500 eV (PAW, Γ point, dipole correction) then relaxed it for up to 12 steps, towards 0.12 eV/Å. Atoms tagged 0 stayed where the potentials put them, and those tagged 2 moved as one body. The undoped stacks' and crystalline oxides' values were calculated beforehand in the DFT code, with the same PAW files. A threshold shift is the vacuum step of a blank, which is the same stack with a layer of HfO₂, less this stack's. The blank's layer has as many cations as this one. What HSE06 adds to the blank is taken from a blank with eight. No cell was tested for whether bonds still join the silica to the hafnia.", "check_against_measurements": "At this dose the method failed its check. With La, Al and Y, mean shifts from the blank were 0.165 V off, where predicting no shift gives 0.166, though the three came out in the measured order. From the stack with no layer, which wasn't the check's zero, they were 0.05 V off. The measured values were interpolated or scaled from other doses, and the other elements and quantities are unchecked at this one. No measured shift was compared for V. Measured with Y alone, in other stacks: −0.14 V for 0.1 nm of its oxide, and −0.22 V for 0.7 nm (Zheng et al., IEEE Transactions on Electron Devices, 2022).", "limits": "There is no silicon channel, gate metal or fixed charge, and the layer was put at the interface by hand. The potentials have no explicit long-range electrostatics. PET-MAD's energies favour large dipoles more than r²SCAN's do, so it probably exaggerates differences between layers. The slab's free faces can set its gap. The melt's height is fixed by an assumed volume for each oxide, which the added thickness mostly repeats.", "note": "This is one small glass. Its step scatters from glass to glass by 0.6 to 1.2 V, depending on the layer, so only the mean of many is a prediction. A state's shares are as the DFT code divides it among the atoms, and another division would give other shares.", "zero_of_the_shifts": "The blank only adds HfO₂ to HfO₂, which should shift nothing, yet its vacuum step lies 0.21 ± 0.05 V from that of the stack with no layer, for an unknown cause. So the zero of these shifts is unsure by about that much, and those from the blank were mostly more negative than the measured ones. This layer's mean shift is negative from the blank and positive from the stack with no layer, so the calculation doesn't show which way it moves a threshold.", "threshold_shift_of_all_cells_V": {"mean": -0.202, "standard_error": 0.075, "cells": 128, "mean_from_the_stack_with_no_layer": 0.011}, "r2SCAN": {"vacuum_step_hafnia_less_silica_eV": -1.58, "slab_gap_eV": 1.944, "highest_filled_state_shares": {"Si": 0.05, "O": 0.95, "Hf": 0.0, "Y": 0.0, "V": 0.0}, "lowest_empty_state_shares": {"Si": 0.01, "O": 0.26, "Hf": 0.01, "Y": 0.01, "V": 0.71}, "threshold_shift_V": 0.246, "largest_force_left_eV_per_angstrom": 0.096, "dopants": {"V": {"effective_coordination_number": 3.99, "oxygen_bond_angstrom": 1.725, "share_of_its_oxygens_on_Si": 0.25, "share_of_its_oxygens_on_Hf": 0.62}, "Y": {"effective_coordination_number": 6.48, "oxygen_bond_angstrom": 2.325, "share_of_its_oxygens_on_Si": 0.25, "share_of_its_oxygens_on_Hf": 0.92}}, "Si_O_Si_bridges": 42, "oxygens_on_one_Si": 13, "O_O_bonds": 0}, "structure_from_the_learned_potentials": {"cell_angstrom": [10.5, 10.5, 29.0], "elements": "Si O O Si Si O O O O Si O O O Si O Si O Si O O O O Si O Si Si Si Si O O Si O O O Si Si Si Si O O O O Si O O O Si O O O O O O O O Si O O O O O O O O O Si O Si O Si O Si O O O Hf O O Hf O Hf Hf Hf O O Hf Hf O Hf O O O Hf O Hf O O O O O Hf Hf O O Hf O Hf O O O O O O Hf Hf O O Hf O O O O O Hf O Hf O O O Hf O Hf O O O Hf Hf O O Hf O O O O Y O O Y O O O O O O V V", "tags": "011110101110101011011100011100110011010010000101001111111101111000100001212211212121211222211211112122212211112111122122121122222212211212112121111111111111", "positions_angstrom": [[6.169, 8.598, 8.875], [0.263, 1.298, 12.388], [9.571, 3.154, 10.084], [9.639, 0.174, 11.932], [7.673, 6.572, 12.412], [3.147, 6.063, 7.116], [1.412, 8.051, 14.768], [7.966, 6.501, 6.373], [5.38, 8.5, 10.333], [7.118, 9.526, 13.463], [9.505, 4.548, 15.242], [3.481, 0.656, 8.536], [4.054, 2.56, 17.913], [1.668, 5.991, 7.806], [5.728, 9.861, 12.684], [1.436, 3.488, 6.507], [7.139, 1.608, 17.119], [9.911, 5.005, 13.744], [7.749, 8.847, 9.067], [8.104, 4.753, 17.817], [5.054, 0.726, 10.584], [2.035, 4.597, 11.541], [9.06, 3.06, 6.853], [9.16, 4.525, 7.497], [2.323, 1.757, 8.724], [9.342, 4.402, 11.106], [4.89, 5.044, 12.837], [0.756, 6.894, 10.423], [2.502, 4.258, 5.494], [5.231, 5.897, 5.716], [8.817, 7.876, 9.784], [6.155, 5.982, 12.728], [0.892, 1.212, 9.245], [1.892, 6.64, 9.286], [4.875, 9.747, 11.324], [9.246, 4.846, 18.911], [6.396, 6.218, 6.86], [6.588, 1.077, 15.589], [6.425, 4.864, 7.797], [9.197, 1.808, 7.886], [0.281, 2.35, 14.631], [5.918, 7.503, 7.716], [6.14, 3.351, 7.22], [2.119, 2.193, 7.171], [5.834, 2.175, 8.29], [2.926, 2.841, 9.79], [3.899, 4.96, 6.144], [7.383, 2.221, 14.766], [10.445, 3.09, 5.912], [4.702, 3.563, 6.471], [3.57, 6.044, 13.123], [2.688, 2.33, 12.456], [1.539, 7.104, 11.912], [7.926, 5.081, 11.336], [10.376, 5.591, 10.654], [3.103, 3.393, 11.297], [4.544, 4.108, 11.522], [9.254, 0.57, 10.392], [7.493, 2.953, 6.338], [9.029, 6.252, 13.334], [8.07, 7.526, 11.134], [10.394, 8.237, 10.126], [6.925, 10.109, 15.009], [9.209, 6.753, 8.704], [0.376, 6.528, 6.886], [5.028, 0.92, 8.954], [8.29, 10.457, 12.766], [9.854, 1.72, 9.369], [5.696, 10.062, 8.454], [9.309, 6.097, 7.256], [1.32, 4.409, 7.867], [2.068, 5.711, 12.688], [7.393, 10.139, 21.688], [5.602, 8.588, 19.871], [2.139, 2.404, 23.454], [5.644, 3.775, 21.978], [4.513, 6.55, 18.126], [1.048, 5.354, 13.916], [3.895, 6.358, 23.081], [1.84, 8.709, 19.778], [2.143, 3.774, 21.981], [3.788, 8.171, 19.073], [9.142, 9.025, 21.981], [1.747, 0.907, 19.807], [5.646, 5.213, 23.505], [7.504, 1.241, 19.08], [0.553, 6.911, 19.54], [7.392, 7.613, 21.497], [0.395, 6.36, 23.081], [0.39, 7.612, 21.497], [9.143, 7.655, 23.454], [3.721, 10.191, 18.406], [4.37, 3.356, 15.82], [5.645, 10.463, 23.504], [8.154, 3.37, 16.204], [2.442, 6.31, 19.514], [0.894, 9.905, 17.022], [9.121, 3.56, 19.881], [2.14, 7.653, 23.456], [6.163, 4.271, 16.396], [2.142, 9.024, 21.982], [7.395, 6.36, 23.08], [3.888, 7.612, 21.498], [1.97, 0.158, 14.238], [0.393, 1.111, 23.079], [0.393, 10.138, 21.691], [0.467, 2.573, 19.208], [9.865, 3.889, 12.581], [2.256, 3.506, 19.871], [5.722, 1.152, 19.836], [0.389, 2.362, 21.495], [3.329, 9.474, 11.792], [4.858, 4.057, 14.089], [6.21, 5.519, 17.917], [7.563, 8.179, 19.344], [9.143, 10.463, 23.504], [3.886, 2.362, 21.495], [1.832, 9.018, 12.984], [0.395, 4.889, 21.691], [2.144, 10.462, 23.505], [9.065, 6.262, 19.672], [5.64, 2.405, 23.45], [2.93, 8.245, 17.005], [3.458, 4.72, 18.776], [2.146, 5.212, 23.506], [3.894, 1.111, 23.079], [9.14, 2.405, 23.45], [3.893, 4.888, 21.691], [5.641, 7.654, 23.453], [9.143, 3.776, 21.979], [3.035, 4.647, 16.812], [7.394, 1.111, 23.077], [3.892, 10.138, 21.691], [9.601, 1.008, 19.408], [7.168, 7.215, 17.766], [5.642, 9.026, 21.98], [3.816, 1.415, 19.492], [7.389, 2.364, 21.494], [4.975, 1.318, 15.67], [0.466, 10.106, 19.054], [9.144, 5.213, 23.504], [9.579, 8.747, 19.783], [7.394, 4.89, 21.689], [2.646, 2.523, 15.171], [1.0, 3.72, 16.227], [5.396, 4.453, 19.446], [0.099, 9.411, 12.309], [2.861, 0.678, 16.475], [0.405, 7.356, 17.526], [7.583, 9.936, 18.546], [0.337, 4.856, 18.515], [1.477, 2.018, 17.561], [9.657, 2.821, 17.358], [7.375, 7.968, 13.44], [1.369, 8.286, 16.471], [1.432, 1.739, 13.613]]}, "structure_after_r2SCAN": {"cell_angstrom": [10.5, 10.5, 29.0], "elements": "Si O O Si Si O O O O Si O O O Si O Si O Si O O O O Si O Si Si Si Si O O Si O O O Si Si Si Si O O O O Si O O O Si O O O O O O O O Si O O O O O O O O O Si O Si O Si O Si O O O Hf O O Hf O Hf Hf Hf O O Hf Hf O Hf O O O Hf O Hf O O O O O Hf Hf O O Hf O Hf O O O O O O Hf Hf O O Hf O O O O O Hf O Hf O O O Hf O Hf O O O Hf Hf O O Hf O O O O Y O O Y O O O O O O V V", "tags": "011110101110101011011100011100110011010010000101001111111101111000100001212211212121211222211211112122212211112111122122121122222212211212112121111111111111", "positions_angstrom": [[6.169, 8.598, 8.875], [0.496, 1.275, 12.379], [9.606, 3.161, 10.077], [9.84, 0.172, 11.939], [7.818, 6.543, 12.419], [3.147, 6.063, 7.116], [1.785, 7.968, 14.76], [7.966, 6.501, 6.373], [5.425, 8.483, 10.338], [7.345, 9.479, 13.437], [9.817, 4.521, 15.276], [3.481, 0.656, 8.536], [4.535, 2.45, 17.867], [1.668, 5.991, 7.806], [5.98, 9.851, 12.626], [1.436, 3.488, 6.507], [7.551, 1.441, 17.051], [10.104, 4.974, 13.75], [7.749, 8.847, 9.067], [8.522, 4.485, 17.876], [5.098, 0.72, 10.585], [2.142, 4.595, 11.48], [9.06, 3.06, 6.853], [9.16, 4.525, 7.497], [2.323, 1.757, 8.724], [9.434, 4.378, 11.138], [5.039, 5.082, 12.728], [0.778, 6.916, 10.429], [2.502, 4.258, 5.494], [5.231, 5.897, 5.716], [8.841, 7.891, 9.768], [6.24, 6.093, 12.637], [0.892, 1.212, 9.245], [1.892, 6.64, 9.286], [5.022, 9.744, 11.339], [9.758, 4.651, 18.861], [6.396, 6.218, 6.86], [6.949, 0.991, 15.541], [6.425, 4.864, 7.797], [9.197, 1.808, 7.886], [0.584, 2.381, 14.608], [5.918, 7.503, 7.716], [6.14, 3.351, 7.22], [2.119, 2.193, 7.171], [5.834, 2.175, 8.29], [2.984, 2.848, 9.746], [3.899, 4.96, 6.144], [7.77, 2.104, 14.706], [10.445, 3.09, 5.912], [4.702, 3.563, 6.471], [3.7, 6.033, 13.052], [2.903, 2.344, 12.41], [1.632, 7.109, 11.877], [8.017, 5.036, 11.416], [10.428, 5.597, 10.68], [3.231, 3.417, 11.233], [4.667, 4.153, 11.415], [9.323, 0.581, 10.438], [7.493, 2.953, 6.338], [9.171, 6.191, 13.361], [8.155, 7.495, 11.128], [10.42, 8.253, 10.1], [7.174, 10.0, 14.996], [9.209, 6.753, 8.704], [0.376, 6.528, 6.886], [5.028, 0.92, 8.954], [8.523, 10.433, 12.813], [9.854, 1.72, 9.369], [5.696, 10.062, 8.454], [9.309, 6.097, 7.256], [1.32, 4.409, 7.867], [2.2, 5.719, 12.612], [8.02, 9.941, 21.653], [6.202, 8.417, 19.815], [2.766, 2.206, 23.418], [6.27, 3.577, 21.943], [5.036, 6.435, 18.014], [1.232, 5.342, 13.864], [4.522, 6.161, 23.046], [2.457, 8.545, 19.761], [2.77, 3.576, 21.945], [4.371, 8.04, 18.988], [9.769, 8.828, 21.946], [2.37, 0.778, 19.704], [6.273, 5.016, 23.469], [8.153, 1.13, 18.964], [1.125, 6.713, 19.51], [8.019, 7.416, 21.461], [1.022, 6.162, 23.046], [1.017, 7.414, 21.461], [9.77, 7.457, 23.419], [4.328, 10.05, 18.337], [4.771, 3.319, 15.686], [6.272, 10.266, 23.468], [8.576, 3.203, 16.164], [3.009, 6.142, 19.466], [1.448, 9.785, 17.058], [9.724, 3.382, 19.864], [2.767, 7.456, 23.421], [6.608, 4.167, 16.269], [2.769, 8.826, 21.947], [8.022, 6.162, 23.045], [4.515, 7.414, 21.462], [2.182, 0.126, 14.232], [1.02, 0.913, 23.043], [1.02, 9.94, 21.655], [1.061, 2.426, 19.182], [10.005, 3.85, 12.59], [2.826, 3.383, 19.847], [6.379, 1.062, 19.75], [1.016, 2.164, 21.459], [3.514, 9.45, 11.88], [5.131, 4.079, 13.965], [6.731, 5.437, 17.771], [8.159, 8.038, 19.293], [9.77, 10.266, 23.469], [4.514, 2.164, 21.46], [2.0, 8.986, 12.998], [1.022, 4.692, 21.656], [2.771, 10.265, 23.47], [9.638, 6.067, 19.627], [6.267, 2.207, 23.414], [3.452, 8.108, 16.924], [4.016, 4.56, 18.699], [2.773, 5.014, 23.47], [4.52, 0.913, 23.044], [9.767, 2.207, 23.415], [4.52, 4.691, 21.656], [6.268, 7.457, 23.417], [9.77, 3.578, 21.943], [3.491, 4.55, 16.751], [8.021, 0.914, 23.042], [4.519, 9.94, 21.656], [10.22, 0.846, 19.403], [7.81, 7.062, 17.715], [6.27, 8.828, 21.945], [4.463, 1.255, 19.419], [8.016, 2.166, 21.458], [5.349, 1.298, 15.587], [1.063, 9.934, 19.088], [9.771, 5.016, 23.469], [10.18, 8.554, 19.776], [8.021, 4.693, 21.653], [3.012, 2.467, 15.093], [1.407, 3.68, 16.202], [5.955, 4.367, 19.32], [0.286, 9.39, 12.274], [3.287, 0.635, 16.407], [0.939, 7.209, 17.519], [8.23, 9.803, 18.514], [0.842, 4.665, 18.407], [1.949, 1.974, 17.474], [10.06, 2.621, 17.326], [7.584, 7.926, 13.454], [1.871, 8.168, 16.463], [1.699, 1.716, 13.59]]}, "run_times": ["melt and quench of 2 cells with the learned potential PET-MAD, 64 runs (156 atoms): 1,928 to 7,287 s each on 4 vCPUs (AMD EPYC, Intel Xeon).", "r²SCAN relaxation, 128 runs (156 atoms): 80 to 894 s each on 16 vCPUs (AMD EPYC, Intel Xeon).", "HSE06 single point, 4 runs (156 atoms): 507 to 569 s each on 16 vCPUs (AMD EPYC)."]}